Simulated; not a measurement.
{"material": "amorphous SiO₂/largely crystalline HfO₂ with an oxide layer of W, at 3.6×10¹⁴ cations/cm²", "family": "thinner and thicker dipole layers between amorphous silica and largely crystalline hafnia", "design": {"dopant": "W", "codopant": null, "share": 50, "cations": 4}, "added_cations_1e14_per_cm2": {"W": 3.63}, "method": "Learned potentials made this structure. NEP89 quenched the two films, and PET-MAD relaxed them, and then, with every mass set to 25 u, melted the middle of the stack at 5000 K, held it at 3200 K for 4.5 ps, cooled it to 1400 K in 9 ps and then to 100 K, and relaxed it. r²SCAN at 500 eV (PAW, Γ point, dipole correction) then relaxed it for up to 12 steps, towards 0.12 eV/Å. Atoms tagged 0 stayed where the potentials put them, and those tagged 2 moved as one body. The undoped stacks' and crystalline oxides' values were calculated beforehand in the DFT code, with the same PAW files. A threshold shift is the vacuum step of a blank, which is the same stack with a layer of HfO₂, less this stack's. The blank's layer has as many cations as this one. What HSE06 adds to the blank is taken from a blank with eight. No cell was tested for whether bonds still join the silica to the hafnia.", "check_against_measurements": "At this dose the method failed its check. With La, Al and Y, mean shifts from the blank were 0.165 V off, where predicting no shift gives 0.166, though the three came out in the measured order. From the stack with no layer, which wasn't the check's zero, they were 0.05 V off. The measured values were interpolated or scaled from other doses, and the other elements and quantities are unchecked at this one. No measured shift was compared for W.", "limits": "There is no silicon channel, gate metal or fixed charge, and the layer was put at the interface by hand. The potentials have no explicit long-range electrostatics. PET-MAD's energies favour large dipoles more than r²SCAN's do, so it probably exaggerates differences between layers. The slab's free faces can set its gap. The melt's height is fixed by an assumed volume for each oxide, which the added thickness mostly repeats.", "note": "This is one small glass. Its step scatters from glass to glass by 0.6 to 1.2 V, depending on the layer, so only the mean of many is a prediction. A state's shares are as the DFT code divides it among the atoms, and another division would give other shares.", "zero_of_the_shifts": "The blank only adds HfO₂ to HfO₂, which should shift nothing, yet its vacuum step lies 0.21 ± 0.05 V from that of the stack with no layer, for an unknown cause. So the zero of these shifts is unsure by about that much, and those from the blank were mostly more negative than the measured ones. This layer's mean shift is negative from the blank and positive from the stack with no layer, so the calculation doesn't show which way it moves a threshold.", "threshold_shift_of_all_cells_V": {"mean": -0.189, "standard_error": 0.075, "cells": 126, "mean_from_the_stack_with_no_layer": 0.023}, "r2SCAN": {"vacuum_step_hafnia_less_silica_eV": -1.452, "slab_gap_eV": 3.256, "highest_filled_state_shares": {"O": 0.95, "Si": 0.01, "Hf": 0.05, "W": 0.0}, "lowest_empty_state_shares": {"O": 0.39, "Si": 0.01, "Hf": 0.06, "W": 0.54}, "threshold_shift_V": 0.123, "largest_force_left_eV_per_angstrom": 0.082, "dopants": {"W": {"effective_coordination_number": 4.15, "oxygen_bond_angstrom": 1.799, "share_of_its_oxygens_on_Si": 0.25, "share_of_its_oxygens_on_Hf": 0.5}}, "Si_O_Si_bridges": 44, "oxygens_on_one_Si": 8, "O_O_bonds": 0}, "structure_from_the_learned_potentials": {"cell_angstrom": [10.5, 10.5, 29.0], "elements": "O Si O O Si O O O Si O O O Si Si O O Si O O Si Si Si O O O O O O O Si Si O O Si O Si Si O Si O O O O O O O Si O O Si O Si O Si O Si O O O Si O O O Si O O Si Si O O O O O O Hf O O Hf O Hf O Hf O O Hf O O O O O O Hf O O Hf Hf O O Hf O Hf O O O O O O Hf Hf Hf O Hf O Hf Hf O Hf O O O O Hf O O O Hf Hf O O Hf O O O Hf O O Hf O O O Hf O O O O O O O W O O W O O O W O O O W", "tags": "1110100111100111100000000110110111001101000010001111101001101001000010112221222212112121221121211111221121111122211211221122122112221211122212211111111111111111", "positions_angstrom": [[10.474, 7.533, 12.035], [9.343, 8.671, 12.329], [5.901, 6.083, 9.388], [5.727, 4.44, 7.546], [2.886, 8.4, 10.972], [9.86, 3.636, 6.146], [4.069, 10.345, 7.885], [7.362, 7.614, 10.405], [1.986, 1.693, 14.176], [6.843, 3.75, 9.833], [3.04, 8.025, 12.538], [3.89, 1.062, 5.542], [5.192, 7.603, 6.33], [7.197, 2.163, 9.945], [0.67, 5.387, 10.458], [3.226, 5.716, 9.362], [1.674, 6.204, 9.469], [2.062, 2.992, 5.895], [9.553, 6.292, 6.304], [6.739, 4.906, 8.704], [4.602, 10.347, 6.34], [10.162, 10.208, 6.772], [0.714, 2.523, 8.083], [4.682, 3.587, 5.458], [3.867, 2.398, 7.801], [8.009, 7.849, 12.819], [2.154, 1.304, 12.615], [0.279, 1.008, 5.975], [8.743, 2.022, 9.31], [8.389, 8.578, 9.613], [3.622, 2.554, 6.181], [8.692, 5.664, 11.495], [6.158, 5.979, 12.351], [7.461, 6.728, 11.771], [6.201, 0.14, 6.507], [4.479, 6.776, 9.174], [10.281, 5.966, 11.696], [0.687, 1.444, 10.458], [4.22, 1.172, 8.827], [3.321, 1.47, 10.118], [7.399, 4.626, 5.57], [4.439, 8.884, 5.632], [8.222, 4.952, 8.017], [5.248, 6.187, 5.536], [5.853, 1.378, 9.325], [1.017, 6.368, 8.012], [5.783, 4.693, 5.954], [9.318, 7.638, 8.64], [0.314, 5.253, 13.044], [10.491, 3.802, 13.627], [2.33, 9.877, 10.932], [2.112, 0.947, 11.058], [0.792, 0.907, 14.964], [8.778, 4.847, 6.471], [7.439, 1.794, 11.52], [7.301, 9.563, 7.01], [8.658, 9.953, 6.231], [1.384, 3.226, 14.161], [1.747, 7.663, 10.125], [10.303, 7.266, 7.396], [5.69, 0.849, 13.387], [10.142, 0.188, 8.326], [4.367, 7.405, 7.701], [8.019, 2.394, 12.907], [7.586, 9.566, 8.613], [0.325, 8.695, 6.742], [10.347, 1.604, 9.094], [0.586, 2.57, 6.467], [9.557, 2.962, 12.623], [6.732, 8.081, 6.608], [9.126, 9.372, 10.846], [4.293, 7.992, 10.255], [8.801, 9.43, 21.527], [5.302, 6.707, 21.726], [1.803, 8.181, 23.112], [5.664, 1.335, 16.333], [3.544, 1.785, 23.536], [0.048, 0.345, 22.006], [5.295, 4.178, 21.53], [0.049, 5.594, 22.013], [8.331, 2.579, 19.002], [5.304, 8.18, 23.117], [2.869, 1.482, 17.414], [0.05, 0.207, 19.716], [7.05, 0.343, 22.013], [3.361, 4.249, 17.738], [7.048, 1.783, 23.541], [5.668, 3.116, 18.089], [0.052, 9.476, 23.479], [1.8, 6.706, 21.724], [0.034, 5.308, 19.878], [8.768, 4.372, 19.497], [1.798, 1.457, 21.72], [8.591, 4.916, 17.512], [8.796, 2.93, 23.117], [1.898, 4.646, 19.171], [3.796, 8.026, 19.909], [8.487, 0.577, 17.091], [7.008, 1.514, 18.063], [2.071, 9.375, 18.242], [1.796, 2.929, 23.114], [7.055, 9.476, 23.49], [8.256, 1.435, 14.186], [3.58, 0.428, 19.903], [3.551, 7.037, 23.536], [10.457, 8.055, 18.888], [7.059, 3.658, 13.348], [1.843, 0.993, 18.976], [1.144, 8.003, 17.035], [5.209, 4.918, 18.901], [0.048, 1.782, 23.537], [3.55, 5.594, 22.011], [8.801, 6.707, 21.725], [1.866, 8.075, 19.812], [9.476, 0.194, 15.158], [8.799, 1.46, 21.724], [4.107, 2.76, 16.594], [3.578, 5.334, 20.0], [3.554, 9.479, 23.488], [0.053, 7.034, 23.54], [1.153, 2.842, 19.034], [9.219, 9.552, 18.498], [5.307, 9.428, 21.531], [5.3, 1.456, 21.727], [7.045, 5.277, 19.857], [8.803, 8.18, 23.114], [7.049, 5.592, 22.014], [5.107, 9.234, 17.473], [10.15, 9.294, 16.627], [3.549, 0.343, 22.01], [7.039, 4.225, 23.491], [1.806, 9.428, 21.527], [5.596, 6.308, 17.658], [5.296, 2.931, 23.116], [6.732, 0.2, 19.536], [7.733, 8.338, 18.074], [4.922, 9.536, 19.382], [8.79, 4.18, 21.533], [7.053, 7.033, 23.542], [1.796, 4.178, 21.53], [6.356, 7.88, 16.732], [0.041, 4.225, 23.487], [3.545, 4.228, 23.488], [3.806, 5.785, 13.586], [3.442, 1.678, 14.885], [4.51, 3.455, 12.341], [6.687, 9.54, 15.238], [2.328, 7.493, 15.425], [5.359, 4.488, 13.367], [4.996, 4.005, 15.078], [1.883, 6.601, 18.334], [5.312, 0.14, 14.877], [9.748, 9.606, 13.542], [9.486, 4.086, 14.939], [10.492, 6.485, 16.148], [3.642, 7.479, 14.219], [5.2, 7.305, 15.04], [7.739, 6.604, 15.456], [3.97, 9.449, 14.523], [9.04, 5.544, 15.944]]}, "structure_after_r2SCAN": {"cell_angstrom": [10.5, 10.5, 29.0], "elements": "O Si O O Si O O O Si O O O Si Si O O Si O O Si Si Si O O O O O O O Si Si O O Si O Si Si O Si O O O O O O O Si O O Si O Si O Si O Si O O O Si O O O Si O O Si Si O O O O O O Hf O O Hf O Hf O Hf O O Hf O O O O O O Hf O O Hf Hf O O Hf O Hf O O O O O O Hf Hf Hf O Hf O Hf Hf O Hf O O O O Hf O O O Hf Hf O O Hf O O O Hf O O Hf O O O Hf O O O O O O O W O O W O O O W O O O W", "tags": "1110100111100111100000000110110111001101000010001111101001101001000010112221222212112121221121211111221121111122211211221122122112221211122212211111111111111111", "positions_angstrom": [[10.517, 7.523, 12.025], [9.395, 8.674, 12.299], [5.906, 6.088, 9.383], [5.727, 4.44, 7.546], [2.879, 8.4, 10.939], [9.86, 3.636, 6.146], [4.069, 10.345, 7.885], [7.386, 7.613, 10.401], [2.055, 1.675, 14.153], [6.846, 3.75, 9.832], [3.01, 7.998, 12.499], [3.89, 1.062, 5.542], [5.192, 7.603, 6.33], [7.209, 2.164, 9.926], [0.696, 5.371, 10.448], [3.237, 5.708, 9.363], [1.686, 6.195, 9.456], [2.062, 2.992, 5.895], [9.553, 6.292, 6.304], [6.739, 4.906, 8.704], [4.602, 10.347, 6.34], [10.162, 10.208, 6.772], [0.714, 2.523, 8.083], [4.682, 3.587, 5.458], [3.867, 2.398, 7.801], [8.061, 7.864, 12.802], [2.175, 1.287, 12.593], [0.279, 1.008, 5.975], [8.748, 2.037, 9.275], [8.402, 8.584, 9.604], [3.622, 2.554, 6.181], [8.733, 5.664, 11.512], [6.204, 5.99, 12.328], [7.51, 6.739, 11.764], [6.201, 0.14, 6.507], [4.479, 6.776, 9.174], [10.325, 5.956, 11.691], [0.684, 1.438, 10.456], [4.22, 1.172, 8.827], [3.321, 1.472, 10.113], [7.399, 4.626, 5.57], [4.439, 8.884, 5.632], [8.222, 4.952, 8.017], [5.248, 6.187, 5.536], [5.856, 1.379, 9.322], [1.017, 6.368, 8.012], [5.783, 4.693, 5.954], [9.318, 7.638, 8.64], [0.387, 5.244, 13.03], [10.567, 3.784, 13.593], [2.324, 9.872, 10.903], [2.111, 0.939, 11.039], [0.879, 0.886, 14.961], [8.778, 4.847, 6.471], [7.496, 1.787, 11.49], [7.301, 9.563, 7.01], [8.658, 9.953, 6.231], [1.454, 3.209, 14.15], [1.746, 7.665, 10.086], [10.303, 7.266, 7.396], [5.762, 0.832, 13.311], [10.142, 0.188, 8.326], [4.367, 7.405, 7.701], [8.1, 2.398, 12.86], [7.586, 9.566, 8.613], [0.325, 8.695, 6.742], [10.347, 1.604, 9.094], [0.586, 2.57, 6.467], [9.642, 2.955, 12.572], [6.732, 8.081, 6.608], [9.164, 9.371, 10.823], [4.297, 7.995, 10.248], [8.883, 9.447, 21.423], [5.384, 6.724, 21.622], [1.885, 8.198, 23.008], [5.745, 1.324, 16.265], [3.626, 1.802, 23.432], [0.13, 0.362, 21.902], [5.377, 4.195, 21.426], [0.131, 5.611, 21.909], [8.425, 2.601, 18.899], [5.386, 8.197, 23.013], [2.942, 1.502, 17.321], [0.129, 0.212, 19.615], [7.132, 0.36, 21.909], [3.455, 4.263, 17.644], [7.13, 1.8, 23.437], [5.747, 3.124, 18.007], [0.134, 9.493, 23.375], [1.882, 6.724, 21.62], [0.112, 5.322, 19.773], [8.849, 4.393, 19.402], [1.88, 1.474, 21.616], [8.619, 4.939, 17.424], [8.878, 2.947, 23.013], [1.985, 4.673, 19.059], [3.863, 8.057, 19.814], [8.574, 0.588, 17.019], [7.094, 1.537, 17.98], [2.13, 9.396, 18.13], [1.878, 2.946, 23.01], [7.137, 9.494, 23.386], [8.33, 1.445, 14.143], [3.677, 0.445, 19.794], [3.633, 7.054, 23.432], [10.525, 8.068, 18.795], [7.138, 3.667, 13.291], [1.928, 1.002, 18.879], [1.208, 8.01, 16.94], [5.289, 4.926, 18.817], [0.13, 1.799, 23.433], [3.632, 5.611, 21.907], [8.883, 6.724, 21.621], [1.933, 8.105, 19.711], [9.55, 0.196, 15.112], [8.881, 1.477, 21.62], [4.203, 2.763, 16.524], [3.656, 5.359, 19.898], [3.636, 9.496, 23.384], [0.135, 7.051, 23.436], [1.256, 2.859, 18.932], [9.271, 9.552, 18.416], [5.389, 9.444, 21.427], [5.382, 1.473, 21.623], [7.124, 5.291, 19.765], [8.885, 8.198, 23.01], [7.131, 5.609, 21.91], [5.157, 9.23, 17.37], [10.18, 9.257, 16.537], [3.631, 0.36, 21.906], [7.121, 4.242, 23.387], [1.888, 9.445, 21.423], [5.676, 6.318, 17.575], [5.378, 2.948, 23.012], [6.826, 0.222, 19.451], [7.765, 8.35, 18.01], [5.011, 9.542, 19.285], [8.872, 4.196, 21.429], [7.135, 7.05, 23.438], [1.878, 4.195, 21.426], [6.418, 7.886, 16.637], [0.123, 4.242, 23.383], [3.627, 4.245, 23.384], [3.853, 5.756, 13.51], [3.532, 1.646, 14.814], [4.582, 3.441, 12.267], [6.743, 9.535, 15.153], [2.4, 7.452, 15.364], [5.428, 4.473, 13.297], [5.062, 3.99, 15.002], [1.963, 6.627, 18.245], [5.362, 0.135, 14.799], [9.822, 9.622, 13.494], [9.549, 4.06, 14.891], [10.544, 6.472, 16.092], [3.699, 7.451, 14.145], [5.263, 7.284, 14.958], [7.803, 6.606, 15.346], [4.048, 9.42, 14.41], [9.092, 5.542, 15.854]]}, "run_times": ["melt and quench of 2 cells with the learned potential PET-MAD, 64 runs (160 atoms): 2,167 to 4,503 s each on 4 vCPUs (AMD EPYC, Intel Xeon).", "r²SCAN relaxation, 128 runs (160 atoms): 120 to 863 s each on 16 vCPUs (AMD EPYC, Intel Xeon).", "HSE06 single point, 4 runs (160 atoms): 440 to 1,287 s each on 16 vCPUs (AMD EPYC, Intel Xeon)."]}